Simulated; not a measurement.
{"reaction": "InMe2(nBu) → InHMe2 + C4H8", "what": "β-Hydride elimination from nBu in butyldimethylindium, in the gas", "ligands": {"Me": "methyl", "nBu": "butyl"}, "about": "Each species is calculated as one uncharged molecule in vacuum, in its lowest form found, whatever its form in a real solid, liquid or vapour. Molecules are chosen to fill series, and some have never been made.", "series": ["β-Hydride elimination from nBu in MMe2(nBu), in the gas", "β-Hydride elimination from X in InMe2X, in the gas"], "method": {"program": "The DFT code, in Gaussian basis sets, with all electrons and scalar relativity (X2C).", "structures": "Shapes, conformers and spins were searched with the learned potential OrbMol-v2. The lowest few of each spin were then relaxed in PBE0-D3(BJ), which also gave the harmonic vibrations. That used x2c-TZVPPall on C and H, and the energies' basis on other atoms.", "energies": "Single points on those structures, each with a search for lower electronic states, in x2c-TZVPPall (quadruple zeta from K on) with added diffuse functions, and with no counterpoise correction. Open shells are unrestricted, and so is a singlet where that lowers it. Each species has the spin that is lowest in ωB97M-V, which is the main method. ωB97M(2) is a double hybrid.", "CCSD(T)": "On restricted Hartree–Fock orbitals, in x2c-TZVPPall, plus MP2's change on going to x2c-QZVPPall with added diffuse functions. Hf to Hg instead have cc-pwCVTZ-PP and cc-pwCVQZ-PP, with core potentials. The valence is correlated, with any shells just under it, and the rest is frozen. It isn't extrapolated to a complete basis.", "thermal_terms": "An ideal gas at 1 bar, of rigid rotors with PBE0-D3(BJ)'s unscaled harmonic vibrations. The entropy of modes under about 100 cm⁻¹ is damped by Grimme's formula. Only one conformer counts, so entropies and free energies of floppy molecules are rough. All the methods share these terms, and the spin–orbit shift.", "charges_and_bond_orders": "Intrinsic charges and spin populations come from the DFT code's own form of intrinsic atomic orbitals, and bond orders are Wiberg–Mayer indices in similar orbitals.", "spin_orbit_coupling": "Its shift is that of self-consistent two-component PBE0, in a triple-zeta basis with spin–orbit core potentials on heavy atoms. A light degenerate radical has its first-order lowering instead, and a free F, Cl or Br atom has its hydride's shift plus that lowering (an atom's from the DFT code's built-in PBE atom)."}, "check_against_measurements": "This kind of step is unchecked, as the check had no such case. On 16 measured enthalpies of reductive elimination (of H2, CH4, SiH4 or a halogen, mostly from groups 13 and 14), ωB97M-V is off by a mean of 11 kJ/mol (3.7%), and passes the marks that were set beforehand.", "check_of_the_search": "Of 139 random reactions that were searched again, with 2.5 times the effort and other random starts, 0 of 263 species and 2 of 32 saddles came out over 4 kJ/mol lower. The largest fall in a barrier was 41 kJ/mol (13%). The reaction enthalpies moved by a mean of 0.1 kJ/mol (0.04%). That leaves out 1 whose repeat hadn't ended.", "products_less_reactants": {"enthalpy_at_298_K_kJ_per_mol": {"ωB97M-V": 92.2, "PBE0-D3(BJ)": 102.8, "r²SCAN-D4": 94.6, "ωB97M(2)": 96.0, "CCSD(T)": 95.1}, "agreement": "The 5 values agree on its sign. They span 11 kJ/mol, or 11% of ωB97M-V's.", "its_parts_kJ_per_mol": {"ωB97M-V electronic energy": 109.5, "spin–orbit shift": 0.0, "PBE0-D3(BJ) zero-point energy": -17.6, "heating to 298 K": 0.4}, "PBE0-D3(BJ)_entropy_at_298_K_J_per_mol_K": 155, "ωB97M-V_Gibbs_energy_at_1_bar_kJ_per_mol": {"298 K": 46, "500 K": 12, "700 K": -23}, "D3(BJ)_dispersion's_part_of_PBE0's_value_kJ_per_mol": 11.6}, "barrier": {"path": "One step, in the reactant's spin, in which a hydrogen moves from the ligand's β carbon to the centre, through a four-membered ring. No other mechanism was searched, and one may be faster.", "search": "It's the lowest found in 24 tries with the learned potential OrbMol-v2, refined in PBE0-D3(BJ). Only the potential's own saddle, which lies close by, was followed downhill to both sides.", "check_against_measurements": "This reaction counts as unchecked, as the check had too few cases like it. A check on 9 measured activation energies (of β-hydride elimination from alkyls of B, Al and Ga, and of the decay of SiH4, Si2H6 and GeH4) missed its marks, as only 5 gave a saddle in PBE0. With ωB97M-V added for such saddles, 9 of the same cases give one, and ωB97M-V is off by a mean of 10 kJ/mol (6.3%), and most on Si2H6, whose saddle lies under its products. Its changes between like molecules are 83% off, and too few are clear for a verdict.", "from_the_separate_reactants_to_the_saddle_without_tunnelling": {"enthalpy_at_298_K_kJ_per_mol": {"ωB97M-V": 141.7, "PBE0-D3(BJ)": 137.0, "r²SCAN-D4": 123.8, "ωB97M(2)": 141.7, "CCSD(T)": 141.7}, "agreement": "The 5 values agree on its sign. They span 18 kJ/mol, or 13% of ωB97M-V's.", "its_parts_kJ_per_mol": {"ωB97M-V electronic energy": 155.8, "spin–orbit shift": 0.2, "PBE0-D3(BJ) zero-point energy": -12.5, "heating to 298 K": -1.8}, "PBE0-D3(BJ)_entropy_at_298_K_J_per_mol_K": -22, "ωB97M-V_Gibbs_energy_at_1_bar_kJ_per_mol": {"298 K": 148, "500 K": 151, "700 K": 154}, "D3(BJ)_dispersion's_part_of_PBE0's_value_kJ_per_mol": -2.3}, "saddle_in_PBE0-D3(BJ)": {"imaginary_wavenumber_cm⁻¹": 814, "breaking": [{"bond": "C–H", "length_Å": 1.708, "order": 0.3}, {"bond": "In–C", "length_Å": 2.372, "order": 0.46}], "forming": [{"bond": "In–H", "length_Å": 1.869, "order": 0.53}], "moving_hydrogen's_intrinsic_charge_e": -0.15, "centre's_intrinsic_charge_e": 0.81, "atoms_Å": "In 0.000 0.000 0.000; C 1.523 -1.474 0.359; H 2.441 -0.996 0.699; H 1.195 -2.186 1.116; H 1.729 -2.016 -0.564; C -1.074 1.554 1.023; H -1.741 2.048 0.317; H -1.669 1.139 1.837; H -0.382 2.290 1.431; C -1.350 -2.160 -3.393; C -0.202 -1.175 -3.293; C -0.478 0.067 -2.494; C 0.563 0.928 -2.110; H -2.250 -1.677 -3.781; H -1.593 -2.580 -2.416; H -1.098 -2.981 -4.066; H 0.067 -0.821 -4.296; H 0.695 -1.661 -2.901; H -1.455 0.513 -2.660; H -1.202 -0.780 -1.199; H 0.373 1.990 -2.030; H 1.586 0.625 -2.304"}}, "rates": {"method": "Transition-state theory for this one path, with no tunnelling or recrossing. It's capped where the step or its reverse would outrun the collisions of hard spheres 5 Å across. It's the forward rate alone, in the high-pressure limit, so a small molecule at a reactor's pressure can be far slower, and a surface far faster. The rates aren't checked against measurements, and an error of 10 kJ/mol changes one 8-fold at 300 °C. The methods share their entropies, whose error can be tenfold too, and isn't in the spread.", "200 °C": {"log10_of_the_rate_per_s": {"ωB97M-V": -3.7, "PBE0-D3(BJ)": -3.1, "r²SCAN-D4": -1.7, "ωB97M(2)": -3.7, "CCSD(T)": -3.7}, "spread_across_methods_in_powers_of_ten": 2.0, "in_ωB97M-V": {"set_by": "the saddle", "ΔH_kJ_per_mol": 142, "log10_of_the_prefactor_of_exp(−ΔH/RT)_per_s": 12.0}}, "300 °C": {"log10_of_the_rate_per_s": {"ωB97M-V": -0.8, "PBE0-D3(BJ)": -0.4, "r²SCAN-D4": 0.8, "ωB97M(2)": -0.8, "CCSD(T)": -0.8}, "spread_across_methods_in_powers_of_ten": 1.6, "in_ωB97M-V": {"set_by": "the saddle", "ΔH_kJ_per_mol": 142, "log10_of_the_prefactor_of_exp(−ΔH/RT)_per_s": 12.1}}, "400 °C": {"log10_of_the_rate_per_s": {"ωB97M-V": 1.2, "PBE0-D3(BJ)": 1.6, "r²SCAN-D4": 2.6, "ωB97M(2)": 1.2, "CCSD(T)": 1.2}, "spread_across_methods_in_powers_of_ten": 1.4, "in_ωB97M-V": {"set_by": "the saddle", "ΔH_kJ_per_mol": 141, "log10_of_the_prefactor_of_exp(−ΔH/RT)_per_s": 12.2}}}, "species": [{"species": "InMe2(nBu)", "name": "butyldimethylindium", "formula": "C6H15In", "spin": "singlet", "starts_relaxed": {"by the learned potential": 32, "by DFT, until clearly higher": 3}, "in_PBE0-D3(BJ)": {"bonds_to_the_centre": [{"ligand": "Me", "count": 2, "distances_Å": {"In–C": 2.164}, "bond_order": 0.85, "relaxed_force_constant_N_per_m": 184, "ligand's_intrinsic_charge_e": -0.33}, {"ligand": "nBu", "count": 1, "distances_Å": {"In–C": 2.178}, "bond_order": 0.82, "relaxed_force_constant_N_per_m": 176, "ligand's_intrinsic_charge_e": -0.3}], "angles_degrees": {"C–In–C": [118, 119, 123]}, "centre's_charge_e": {"intrinsic": 0.97, "Bader": 1.22}, "dipole_moment_D": 0.28, "highest_filled_level_eV": -6.58, "orbital_gap_eV": 5.76, "zero_point_energy_kJ_per_mol": 502.5, "entropy_at_298_K_J_per_mol_K": 475, "strongest_harmonic_infrared_bands_[cm⁻¹,km/mol]": [[695, 51], [732, 71], [3006, 96], [3044, 91], [3116, 70]], "atoms_Å": "In 0.000 0.000 0.000; C 1.726 -0.641 1.138; H 1.928 0.067 1.944; H 1.527 -1.612 1.598; H 2.616 -0.725 0.515; C -1.929 0.154 0.980; H -2.684 0.568 0.311; H -2.259 -0.837 1.301; H -1.864 0.783 1.870; C -3.039 -1.347 -3.489; C -1.724 -1.132 -2.762; C -1.219 0.300 -2.833; C 0.109 0.500 -2.117; H -2.943 -1.106 -4.551; H -3.823 -0.708 -3.076; H -3.378 -2.381 -3.413; H -0.959 -1.802 -3.169; H -1.848 -1.417 -1.708; H -1.135 0.587 -3.890; H -1.980 0.963 -2.405; H 0.443 1.540 -2.192; H 0.894 -0.105 -2.580"}}, {"species": "InHMe2", "name": "hydridodimethylindium", "formula": "C2H7In", "spin": "singlet", "starts_relaxed": {"by the learned potential": 16, "by DFT, until clearly higher": 1}, "in_PBE0-D3(BJ)": {"bonds_to_the_centre": [{"ligand": "H", "count": 1, "distances_Å": {"In–H": 1.738}, "bond_order": 0.9, "relaxed_force_constant_N_per_m": 178, "ligand's_intrinsic_charge_e": -0.2}, {"ligand": "Me", "count": 2, "distances_Å": {"In–C": 2.158}, "bond_order": 0.87, "relaxed_force_constant_N_per_m": 190, "ligand's_intrinsic_charge_e": -0.33}], "angles_degrees": {"C–In–C": [120], "C–In–H": [119, 121]}, "centre's_charge_e": {"intrinsic": 0.86, "Bader": 1.19}, "dipole_moment_D": 0.58, "highest_filled_level_eV": -7.2, "orbital_gap_eV": 5.99, "zero_point_energy_kJ_per_mol": 199.5, "entropy_at_298_K_J_per_mol_K": 337, "strongest_harmonic_infrared_bands_[cm⁻¹,km/mol]": [[330, 43], [450, 137], [707, 136], [740, 63], [1764, 290]], "atoms_Å": "In 0.000 0.000 0.000; H -0.787 -0.810 -1.321; C -1.087 1.377 1.258; H -1.017 1.059 2.300; H -0.637 2.370 1.189; H -2.137 1.447 0.980; C 2.093 -0.374 0.373; H 2.431 0.105 1.291; H 2.689 0.008 -0.460; H 2.279 -1.447 0.442"}}, {"species": "C4H8", "name": "1-butene", "formula": "C4H8", "smiles": "C=CCC", "spin": "singlet"}], "run_times": ["search over shapes, conformers and spins, with the learned potential OrbMol-v2, 3 runs (10 to 22 atoms): 20 to 173 s each on 4 vCPUs (AMD EPYC).", "PBE0-D3(BJ) relaxations and vibrations, in the DFT code (22 atoms): 301 s on 8 vCPUs (AMD EPYC).", "single points in four functionals, with PBE0's charges and bond orders, in the DFT code, 2 runs (22 atoms): 151 to 171 s each on 8 vCPUs (AMD EPYC, Intel Xeon).", "PBE0-D3(BJ) relaxations and vibrations, in the DFT code, 2 runs (10 to 12 atoms): 38 to 87 s each on 4 vCPUs (AMD EPYC).", "single points in four functionals, with PBE0's charges and bond orders, in the DFT code, 2 runs (10 to 12 atoms): 33 to 69 s each on 4 vCPUs (AMD EPYC).", "PBE0 single points without and with spin–orbit coupling, in the DFT code, 2 runs (22 atoms): 12 to 13 s each on 8 vCPUs (AMD EPYC).", "CCSD(T) in a triple-zeta basis, and MP2 in a quadruple-zeta one, in the DFT code, 2 runs (22 atoms): 245 to 256 s each on 32 vCPUs (AMD EPYC).", "PBE0 single points without and with spin–orbit coupling, in the DFT code, 2 runs (10 to 12 atoms): 5 to 8 s each on 4 vCPUs (AMD EPYC).", "CCSD(T) in a triple-zeta basis, and MP2 in a quadruple-zeta one, in the DFT code, 2 runs (10 to 12 atoms): 26 to 32 s each on 8 vCPUs (AMD EPYC).", "search for the saddle point, with the learned potential OrbMol-v2 (22 atoms): 518 s on 4 vCPUs (AMD EPYC).", "PBE0-D3(BJ) saddle search and vibrations, in the DFT code (22 atoms): 178 s on 8 vCPUs (AMD EPYC)."]}